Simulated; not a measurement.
{"formula": "La3Pt2AgIn3", "space_group": "P-62m", "property": "plasma frequency and Fermi velocity", "method": {"name": "r²SCAN", "program": "The DFT code and BoltzTraP2 26.3.1", "known_error": "In our tests on 28 metals, its plasma frequencies missed the measured ones by 13% in the median and were mostly too high, most of all in the magnets Fe and FeSn, at 1.7 and 2.6 times the measured."}, "notes": ["BoltzTraP2 interpolated the bands from 228 irreducible k-points. The sums over the Fermi surface are at 300 K, without spin–orbit coupling. The plasma frequency is Drude's, unscreened. All electrons are taken to have one mean free path λ, which isn't calculated. Correlations that make electrons heavier are left out."], "values": {"plasma_frequency_eV": 3.32, "rms_fermi_velocity_1e5_m_per_s": 4.74, "resistivity_times_mean_free_path_1e-16_ohm_m2": 23.3, "lowest_plasma_frequency_eV": 2.23, "highest_plasma_frequency_eV": 4.81, "resistivity_times_mean_free_path_along_best_axis_1e-16_ohm_m2": 11.5, "resistivity_times_mean_free_path_along_worst_axis_1e-16_ohm_m2": 48.3}, "structure": {"cell": {"a": 7.873, "c": 4.118}, "sites": [["La", "3f", 0.4199, 0, 0], ["Pt", "2d", "1/3", "2/3", 0.5], ["Ag", "1a", 0, 0, 0], ["In", "3g", 0.7468, 0, 0.5]], "relaxed_in": "r²SCAN", "starting_structure": "a calculated one from the Open Quantum Materials Database"}, "ground_state": {"method": "r²SCAN", "program": "dft", "energy_above_hull_meV_per_atom": 0, "magnetic_order": "none"}, "notes_on_the_results": {"notes": ["The plasma frequency is 2.23 eV in the ab plane and 4.81 along c, with a root mean square of 3.32. On their own k-mesh, these sums have 0.46 states per eV and atom at the Fermi level.", "The resistivity times λ is 48.3 × 10⁻¹⁶ Ω m² in the ab plane and 11.5 along c, with a harmonic mean of 23.3."]}, "run_times": {"this_property": ["r²SCAN single point with band energies (9 atoms, 250 k-points, bands at 42 k-points): 24 s on 4 vCPUs (AMD EPYC).", "r²SCAN single point with band energies, 4 runs (9 atoms, 250 k-points): from 15 s (bands at 108 k-points) to 29 s (bands at 320 k-points) on 16 vCPUs (AMD EPYC), summing to 91 s.", "BoltzTraP2, band interpolation and Boltzmann transport, 3 runs (9 atoms, 6 bands): from 4 s (108 irreducible k-points) to 5 s (228 irreducible k-points) on 4 vCPUs (Intel Xeon), summing to 14 s.", "Together these used 27 vCPU-minutes."]}}